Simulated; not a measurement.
{"formula": "Zr2Fe5AlB2", "space_group": "Pbam", "property": "altermagnetism and spin splitting", "method": {"name": "r²SCAN", "program": "The DFT code and BoltzTraP2 26.3.1", "known_error": "Its classing of a given order agreed with a second analysis for all 137 antiferromagnets in our tests, and r²SCAN overstated the largest splitting by 40% in the one metal that we set against photoemission (Yang et al., arXiv:2405.12575)."}, "notes": ["In the calculated order, spins are parallel out to 2.50 Å, and opposed in all of the Fe1–Fe2 pairs at 2.56 Å and in none of the Fe2–Fe3 pairs at 2.60 Å. An element's sites are numbered as they come in the structure. The real crystal's pattern can be another.", "The remaining notes are on the crystal's structure and ground state.", "r²SCAN puts the magnetic metals Cr, Fe and Co too low in energy beside many of their compounds, so one that has been made can seem unstable, most of all where that element is among its competing phases.", "r²SCAN can give a metal moments that are too large, or that the real one lacks, and can choose the wrong order."], "caution": "The crystal's structure or ground state is in some doubt; see the notes after the results.", "values": {"is_altermagnet": true, "largest_spin_moment_within_a_sphere_μB": 1.97, "wave_type": "d", "mean_splitting_in_the_top_1_eV_of_filled_states_eV": 0.026, "mean_splitting_in_the_bottom_1_eV_of_empty_states_eV": 0.028, "largest_splitting_in_those_filled_states_eV": 0.295, "largest_spin_polarisation_of_a_current_percent": 41, "is_clearly_below_other_sorts_of_order": false, "best_other_order_less_best_altermagnet_meV_per_magnetic_atom": null}, "structure": {"cell": {"a": 8.588, "b": 8.994, "c": 3.127}, "sites": [["Zr", "4g", 0.1896, 0.1606, 0], ["Fe", "2b", 0, 0, 0.5], ["Fe", "4h", 0.0459, 0.7192, 0.5], ["Fe", "4h", 0.2223, 0.4155, 0.5], ["Al", "2c", 0, 0.5, 0], ["B", "4g", 0.1105, 0.8736, 0]], "relaxed_in": "r²SCAN", "starting_structure": "a calculated one from the Alexandria database"}, "ground_state": {"method": "r²SCAN", "program": "dft", "energy_above_hull_meV_per_atom": 180, "magnetic_order": "antiferromagnetic", "kind_of_order_is_decided_in_this_method": false}, "notes_on_the_results": {"notes": ["It is an altermagnet, of d-wave type. No translation or inversion takes one spin's atoms to the other's, but a twofold screw rotation does. So the two spins' bands are split, with a sign that changes across two surfaces through Γ. Of the orders that were searched, the best that isn't an altermagnet came out no higher than it. That compares the best order of each sort on the structure and k-points of the search's rougher runs, and so leaves out what each gains by relaxing. An order that alternates from cell to cell is no altermagnet. For each of the 7 distinct ways to double the cell, the one that is most like this order was also run, with no atom moved from this order's own relaxed structure. The lowest of those, which alternates across the (010) planes, lies 22 meV per Fe higher.", "The splittings leave out spin–orbit coupling, and are between each band and the same band of the other spin at its k-point. A mean splitting is over a mesh of 1,009 k-points that is skewed to keep off the planes where symmetry allows no splitting. The largest splitting found in the top 1 eV of the filled states is 0.30 eV, between −0.22 and +0.08 eV from the Fermi level, at a point near k = (0.27, 0.37, 0.48). Bands are paired in order of energy, which understates a splitting where they cross. By BoltzTraP2, at 300 K and with one relaxation time for both spins, a current is polarised by up to 41%, one way along [1 1 0] and the other way along [1 −1 0]. Here k is in the reciprocal axes of the conventional cell.", "Its class and wave type belong to the distorted crystal, and can be others in space group P4/mbm, with which the relaxation began.", "The remaining notes are on the crystal's structure and ground state.", "The crystal's relaxation began in space group P4/mbm with 20 atoms in the primitive cell, and didn't keep that symmetry.", "The magnetic order is undecided, since the lowest states are too close to rank with confidence.", "Against the structure on which the magnetic orders were first compared, the lowest one's relaxation strains the crystal by up to 3.4% and shifts atoms by up to 0.19 Å."]}, "run_times": {"this_property": ["r²SCAN single point with band energies, 2 runs (20 atoms, 400 k-points, bands at 252 k-points, spin-polarised): 1.8 to 1.9 min each on 16 vCPUs (Intel Xeon).", "BoltzTraP2, band interpolation and Boltzmann transport for one spin (20 atoms, 12 bands, 248 irreducible k-points): 2 s on 16 vCPUs (AMD EPYC).", "r²SCAN single point, 8 runs (spin-polarised): from 35 s (20 atoms, 192 k-points) to 18 min (40 atoms, 96 k-points) on 16 vCPUs (Intel Xeon), summing to 38 min.", "Together these used 11 vCPU-hours."]}}